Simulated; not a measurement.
{"material": "BaTiO₃/KTa₀.₅Nb₀.₅O₃ on BaTiO₃(001)", "family": "junctions of perovskite oxides", "design": {"substrate": "BaTiO3", "face": "001", "first": "BaTiO3", "second": "KTa0.5Nb0.5O3"}, "junction": "BaTiO₃/KTa₀.₅Nb₀.₅O₃ on BaTiO₃(001)", "structure": "perovskite", "substrate": "BaTiO₃", "face": "(001)", "method": {"program": "dft", "version": "0.2.0 for most permittivities and relaxations of superlattices", "settings": "PAW at 520 eV. Each layer is relaxed in r²SCAN as a strained bulk crystal. Its band edges are those of a dielectric-dependent hybrid, which is PBE0 with its share of exact exchange set once to the inverse of the layer's electronic permittivity in r²SCAN. r²SCAN adds the shifts from a finer k-mesh and from spin–orbit coupling. The potentials at the atoms of an r²SCAN superlattice line up the two layers, whose middles are held while the interfaces relax, and the barriers are the mean of its two interfaces'."}, "check_against_measurements": {"summary": "The barrier for holes was compared with five measured junctions (Schafranek et al., 2011; Treske et al., 2015; Baniecki et al., 2017; Kim et al., 2019; Hoffmann et al., 2026), which are too few for a verdict. Two of the five are photoemission values that their authors think 0.3 and 0.4 eV too small, and two more junctions were left out since laboratories disagree. Its mean error was 0.58 eV in a value, more than the measured values' mean size of 0.34 eV, and 0.43 eV in a change between two junctions, which beats predicting no change (0.73 eV) only through one of the five. Two barriers calculated as 1.1 eV were measured as 0.16 and 0.30 eV, and one calculated as −0.54 eV as 0.15 eV. HSE06, which hadn't been chosen beforehand, did better on the same five, with 0.37 eV in a value and 0.16 eV in a change. The barrier for electrons did worse than predicting no change, with a mean error of 1.2 eV on six junctions, whose values were derived from valence offsets and gaps, or from tunnelling fits that their authors call underestimates (Kim et al., 2017 and 2019; Cho et al., 2021). Alloys and the gaps are unchecked.", "properties": {"barrier for holes": {"bar": "missed, with too few cases, an error in a change of 0.43 eV, against a bar of 0.35 and 0.73 for predicting no change, and an error in a value of 0.58 eV, against a bar of 0.17", "least_change_taken_as_resolved": "0.75 eV"}}, "failed": {"barrier for electrons": "an error in a change of 0.83 eV, against a bar of 0.13 and 0.27 for predicting no change"}}, "warnings": "An alloy is one small ordered cell, the interfaces are undoped, and the atoms don't vibrate. Whether a layer could be grown, or would relax its strain, separate or take another structure, is untested. Each bulk layer keeps a centre of inversion, so a ferroelectric is calculated unpolarised. The superlattice's free planes can polarise. In five junctions with a titanate, barring their moves in the plane changed the r²SCAN line-up by up to 0.05 eV. Relaxed in the DFT code's r²SCAN, eleven alloys' lattice constants lay from 0.1% below to 0.8% above the interpolated ones, so an alloy's strains can be out by that much. Two B cations in equal amounts are in rock-salt order, whose gap may be far from a random alloy's. The layers share an AO plane at one interface and a BO₂ plane at the other, and the barriers are the mean of the two. Those planes leave no charge even where the cations' valences differ, so any electron gas is left out.", "definitions": "The barrier for electrons is the second layer's conduction edge less the first's, and that for holes is the first's valence edge less the second's. Of the four methods, the last is the result, and the only one that the check against measurements speaks of. The substrate only sets the lattice in the plane. Strain is positive under tension, against a lattice that in an alloy is interpolated linearly between calculated ones.", "barriers_from_the_first_layer_into_the_second_eV": {"r²SCAN": {"electrons": -0.047, "holes": 0.115}, "HSE06": {"electrons": -0.168, "holes": 0.104}, "dielectric-dependent hybrid": {"electrons": -0.062, "holes": 0.229}, "that hybrid with spin–orbit coupling": {"electrons": -0.133, "holes": 0.232}}, "calculated_alignment": "staggered (type II)", "layers": [{"material": "BaTiO₃", "is_an_ordered_model_of_an_alloy": false, "strains_along_the_cell_vectors_in_the_plane_percent": [0.0, 0.0], "principal_strains_in_the_plane_percent": [0.0, 0.0], "strain_along_the_growth_percent": -0.01, "mean_bonds_A": {"Ti–O": 1.997}, "mean_B_O_B_angles_degrees": {"in the plane": 180.0, "across the plane": 180.0}, "electronic_permittivity_r2scan": 6.04, "share_of_exact_exchange": 0.165, "orbitals_of_the_edges_r2scan": {"valence": {"O 2p": 1.0}, "conduction": {"Ti 3d": 1.0}}, "gap_eV": {"r²SCAN": 2.173, "HSE06": 3.222, "dielectric-dependent hybrid": 3.203, "that hybrid with spin–orbit coupling": 3.187}, "structure_before_relaxing_A": {"symbols": ["O", "O", "O", "O", "O", "O", "O", "O", "O", "O", "O", "O", "Ti", "Ti", "Ti", "Ti", "Ba", "Ba", "Ba", "Ba"], "cell": [[5.649, 0.0, 0.0], [0.0, 5.649, 0.0], [0.0, 0.0, 7.988]], "positions": [[1.271025, 1.553475, -0.199722], [4.095525, 1.271025, 0.199722], [1.553475, 4.377975, -0.199722], [4.377975, 4.095525, 0.199722], [0.282418, 0.0, 1.997], [2.542082, 2.8245, 1.997], [1.271025, 1.553475, 4.193722], [4.095525, 1.271025, 3.794278], [1.553475, 4.377975, 4.193722], [4.377975, 4.095525, 3.794278], [-0.282418, 0.0, 5.991], [3.106918, 2.8245, 5.991], [0.0, 0.0, 0.0], [2.8245, 2.8245, 0.0], [0.0, 0.0, 3.994], [2.8245, 2.8245, 3.994], [2.8245, 0.0, 1.997], [0.0, 2.8245, 1.997], [2.8245, 0.0, 5.991], [0.0, 2.8245, 5.991]]}, "structure_after_relaxing_A": {"symbols": ["O", "O", "O", "O", "O", "O", "O", "O", "O", "O", "O", "O", "Ti", "Ti", "Ti", "Ti", "Ba", "Ba", "Ba", "Ba"], "cell": [[5.649, 0.0, 0.0], [0.0, 5.649, 0.0], [0.0, 0.0, 7.987592]], "positions": [[1.412402, 1.412211, 7.987475], [4.236902, 1.412289, 0.000116], [1.412098, 4.236711, 7.987475], [4.236598, 4.236789, 0.000116], [0.000198, -4.3e-05, 1.996898], [2.824302, 2.824457, 1.996898], [1.412402, 1.412211, 3.993912], [4.236902, 1.412289, 3.99368], [1.412098, 4.236711, 3.993912], [4.236598, 4.236789, 3.99368], [5.648802, 4.3e-05, 5.990694], [2.824698, 2.824543, 5.990694], [0.0, 0.0, -0.0], [2.8245, 2.8245, -0.0], [-0.0, 0.0, 3.993796], [2.8245, 2.8245, 3.993796], [2.824537, -9e-06, 1.996898], [-3.7e-05, 2.824491, 1.996898], [2.824463, 9e-06, 5.990694], [3.7e-05, 2.824509, 5.990694]]}}, {"material": "KTa₀.₅Nb₀.₅O₃", "is_an_ordered_model_of_an_alloy": true, "strains_along_the_cell_vectors_in_the_plane_percent": [0.04, 0.04], "principal_strains_in_the_plane_percent": [0.04, 0.04], "strain_along_the_growth_percent": -0.0, "mean_bonds_A": {"Ta–O": 1.995, "Nb–O": 1.998}, "mean_B_O_B_angles_degrees": {"in the plane": 180.0, "across the plane": 180.0}, "electronic_permittivity_r2scan": 5.31, "share_of_exact_exchange": 0.188, "orbitals_of_the_edges_r2scan": {"valence": {"O 2p": 1.0}, "conduction": {"Ta 5d": 0.425, "Nb 4d": 0.57}}, "gap_eV": {"r²SCAN": 2.241, "HSE06": 3.157, "dielectric-dependent hybrid": 3.37, "that hybrid with spin–orbit coupling": 3.287}, "structure_before_relaxing_A": {"symbols": ["O", "O", "O", "O", "O", "O", "O", "O", "O", "O", "O", "O", "Ta", "Nb", "Nb", "Ta", "K", "K", "K", "K"], "cell": [[5.649, 0.0, 0.0], [0.0, 5.649, 0.0], [0.0, 0.0, 7.984303]], "positions": [[1.271025, 1.553475, -0.199609], [4.095525, 1.271025, 0.199609], [1.553475, 4.377975, -0.199609], [4.377975, 4.095525, 0.199609], [0.282448, 0.0, 1.996076], [2.542052, 2.8245, 1.996076], [1.271025, 1.553475, 4.191761], [4.095525, 1.271025, 3.792543], [1.553475, 4.377975, 4.191761], [4.377975, 4.095525, 3.792543], [-0.282448, 0.0, 5.988228], [3.106948, 2.8245, 5.988228], [0.0, 0.0, 0.0], [2.8245, 2.8245, 0.0], [0.0, 0.0, 3.992152], [2.8245, 2.8245, 3.992152], [2.8245, 0.0, 1.996076], [0.0, 2.8245, 1.996076], [2.8245, 0.0, 5.988228], [0.0, 2.8245, 5.988228]]}, "structure_after_relaxing_A": {"symbols": ["O", "O", "O", "O", "O", "O", "O", "O", "O", "O", "O", "O", "Ta", "Nb", "Nb", "Ta", "K", "K", "K", "K"], "cell": [[5.649, 0.0, 0.0], [0.0, 5.649, 0.0], [3e-05, 0.0, 7.985629]], "positions": [[1.411194, 1.411136, 7.985633], [4.237865, 1.411167, -3e-06], [1.411165, 4.237833, 7.985632], [4.237836, 4.237864, -4e-06], [-4e-06, 6e-06, 1.994929], [2.824519, 2.824506, 1.997886], [1.413379, 1.413333, 3.992811], [4.235679, 1.413364, 3.992819], [1.413351, 4.235636, 3.99281], [4.23565, 4.235667, 3.992818], [5.649033, -6e-06, 5.9907], [2.824511, 2.824494, 5.987743], [-0.0, -0.0, 0.0], [2.8245, 2.8245, 0.0], [1.5e-05, -0.0, 3.992814], [2.824515, 2.8245, 3.992814], [2.824502, -2e-06, 1.996405], [1.3e-05, 2.824498, 1.996409], [2.824528, 2e-06, 5.989224], [1.7e-05, 2.824502, 5.989219]]}}], "superlattice": {"thicknesses_A": {"BaTiO₃": 22.0, "KTa₀.₅Nb₀.₅O₃": 26.0}, "atoms_held": [1, 3, 6, 8, 11, 14, 17, 20, 23, 26, 29, 31, 34, 36, 39, 42, 45, 48, 51, 53, 56, 59, 63, 66, 70, 73, 76, 79, 82, 85, 89, 92, 95, 98, 102, 105, 108, 111, 115, 118], "structure_before_relaxing_A": {"symbols": ["O", "O", "O", "O", "O", "O", "O", "O", "O", "O", "O", "O", "O", "O", "O", "O", "O", "O", "O", "O", "O", "O", "O", "O", "O", "O", "O", "O", "O", "O", "O", "O", "O", "Ti", "Ti", "Ti", "Ti", "Ti", "Ti", "Ti", "Ti", "Ti", "Ti", "Ti", "Ba", "Ba", "Ba", "Ba", "Ba", "Ba", "Ba", "Ba", "Ba", "Ba", "Ba", "O", "O", "O", "O", "O", "O", "O", "O", "O", "O", "O", "O", "O", "O", "O", "O", "O", "O", "O", "O", "O", "O", "O", "O", "O", "O", "O", "O", "O", "O", "O", "O", "O", "O", "O", "O", "O", "O", "O", "Ta", "Ta", "Ta", "Nb", "Nb", "Nb", "Nb", "Nb", "Nb", "Nb", "Ta", "Ta", "Ta", "K", "K", "K", "K", "K", "K", "K", "K", "K", "K", "K", "K", "K"], "cell": [[5.649, 0.0, 0.0], [0.0, 5.649, 0.0], [9.8e-05, 0.0, 47.919172]], "positions": [[1.4125, 1.412211, 47.919055], [1.412402, 1.412211, 7.987475], [1.412402, 1.412211, 15.975067], [4.236902, 1.412289, 7.987708], [4.236902, 1.412289, 15.9753], [1.412196, 4.236711, 47.919055], [1.412098, 4.236711, 7.987475], [1.412098, 4.236711, 15.975067], [4.236598, 4.236789, 7.987708], [4.236598, 4.236789, 15.9753], [0.000198, 5.648957, 1.996898], [0.000198, 5.648957, 9.98449], [0.000198, 5.648957, 17.972082], [2.824302, 2.824457, 1.996898], [2.824302, 2.824457, 9.98449], [2.824302, 2.824457, 17.972082], [1.412402, 1.412211, 3.993912], [1.412402, 1.412211, 11.981504], [1.412402, 1.412211, 19.969096], [4.236902, 1.412289, 3.99368], [4.236902, 1.412289, 11.981272], [4.236902, 1.412289, 19.968864], [1.412098, 4.236711, 3.993912], [1.412098, 4.236711, 11.981504], [1.412098, 4.236711, 19.969096], [4.236598, 4.236789, 3.99368], [4.236598, 4.236789, 11.981272], [4.236598, 4.236789, 19.968864], [5.648802, 4.3e-05, 5.990694], [5.648802, 4.3e-05, 13.978286], [2.824698, 2.824543, 5.990694], [2.824698, 2.824543, 13.978286], [2.824698, 2.824543, 21.965878], [-0.0, -0.0, 0.0], [5.649, -0.0, 7.987592], [5.649, -0.0, 15.975184], [2.8245, 2.8245, 7.987592], [2.8245, 2.8245, 15.975184], [5.649, -0.0, 3.993796], [5.649, -0.0, 11.981388], [5.649, -0.0, 19.96898], [2.8245, 2.8245, 3.993796], [2.8245, 2.8245, 11.981388], [2.8245, 2.8245, 19.96898], [2.824537, 5.648991, 1.996898], [2.824537, 5.648991, 9.98449], [2.824537, 5.648991, 17.972082], [5.648963, 2.824491, 1.996898], [5.648963, 2.824491, 9.98449], [5.648963, 2.824491, 17.972082], [2.824463, 9e-06, 5.990694], [2.824463, 9e-06, 13.978286], [3.7e-05, 2.824509, 5.990694], [3.7e-05, 2.824509, 13.978286], [5.649037, 2.824509, 21.965878], [1.411172, 1.411136, 23.962289], [1.411202, 1.411136, 31.947918], [1.411232, 1.411136, 39.933547], [4.237873, 1.411167, 23.962282], [4.237903, 1.411167, 31.947911], [4.237933, 1.411167, 39.93354], [4.237865, 1.411167, -3e-06], [1.411143, 4.237833, 23.962288], [1.411173, 4.237833, 31.947917], [1.411203, 4.237833, 39.933546], [4.237844, 4.237864, 23.962281], [4.237874, 4.237864, 31.94791], [4.237904, 4.237864, 39.933539], [4.237836, 4.237864, -4e-06], [5.649004, 6e-06, 25.957214], [5.649034, 6e-06, 33.942843], [5.649064, 6e-06, 41.928472], [2.824527, 2.824506, 25.960171], [2.824557, 2.824506, 33.9458], [2.824587, 2.824506, 41.931429], [1.413387, 1.413333, 27.955096], [1.413417, 1.413333, 35.940725], [1.413447, 1.413333, 43.926354], [4.235687, 1.413364, 27.955104], [4.235717, 1.413364, 35.940733], [4.235747, 1.413364, 43.926362], [1.413359, 4.235636, 27.955095], [1.413389, 4.235636, 35.940724], [1.413419, 4.235636, 43.926353], [4.235658, 4.235667, 27.955103], [4.235688, 4.235667, 35.940732], [4.235718, 4.235667, 43.926361], [5.649011, 5.648994, 21.967356], [5.649041, 5.648994, 29.952985], [5.649071, 5.648994, 37.938614], [0.000101, 5.648994, 45.924243], [2.824519, 2.824494, 29.950028], [2.824549, 2.824494, 37.935657], [2.824579, 2.824494, 45.921286], [5.649008, -0.0, 23.962285], [5.649038, -0.0, 31.947914], [5.649068, -0.0, 39.933543], [2.824508, 2.8245, 23.962285], [2.824538, 2.8245, 31.947914], [2.824568, 2.8245, 39.933543], [2.8245, 2.8245, 0.0], [5.649023, -0.0, 27.955099], [5.649053, -0.0, 35.940728], [5.649083, -0.0, 43.926357], [2.824523, 2.8245, 27.955099], [2.824553, 2.8245, 35.940728], [2.824583, 2.8245, 43.926357], [2.82451, 5.648998, 25.95869], [2.82454, 5.648998, 33.944319], [2.82457, 5.648998, 41.929948], [5.649021, 2.824498, 25.958694], [5.649051, 2.824498, 33.944323], [5.649081, 2.824498, 41.929952], [2.824506, 2e-06, 21.96588], [2.824536, 2e-06, 29.951509], [2.824566, 2e-06, 37.937138], [2.824596, 2e-06, 45.922767], [5.649025, 2.824502, 29.951504], [5.649055, 2.824502, 37.937133], [5.649085, 2.824502, 45.922762]]}, "structure_after_relaxing_A": {"symbols": ["O", "O", "O", "O", "O", "O", "O", "O", "O", "O", "O", "O", "O", "O", "O", "O", "O", "O", "O", "O", "O", "O", "O", "O", "O", "O", "O", "O", "O", "O", "O", "O", "O", "Ti", "Ti", "Ti", "Ti", "Ti", "Ti", "Ti", "Ti", "Ti", "Ti", "Ti", "Ba", "Ba", "Ba", "Ba", "Ba", "Ba", "Ba", "Ba", "Ba", "Ba", "Ba", "O", "O", "O", "O", "O", "O", "O", "O", "O", "O", "O", "O", "O", "O", "O", "O", "O", "O", "O", "O", "O", "O", "O", "O", "O", "O", "O", "O", "O", "O", "O", "O", "O", "O", "O", "O", "O", "O", "O", "Ta", "Ta", "Ta", "Nb", "Nb", "Nb", "Nb", "Nb", "Nb", "Nb", "Ta", "Ta", "Ta", "K", "K", "K", "K", "K", "K", "K", "K", "K", "K", "K", "K", "K"], "cell": [[5.649, 0.0, 0.0], [0.0, 5.649, 0.0], [9.8e-05, 0.0, 47.919172]], "positions": [[1.363082, 1.396055, 47.937011], [1.412402, 1.412211, 7.987475], [1.355136, 1.393852, 15.976432], [4.236902, 1.412289, 7.987708], [4.176787, 1.431421, 15.977116], [1.362778, 4.252867, 47.937011], [1.412098, 4.236711, 7.987475], [1.354832, 4.25507, 15.976432], [4.236598, 4.236789, 7.987708], [4.176483, 4.217657, 15.977116], [0.007561, 5.648957, 2.01896], [0.000198, 5.648957, 9.98449], [-0.000502, 5.648957, 17.97377], [2.819848, 2.824457, 1.989242], [2.824302, 2.824457, 9.98449], [2.823968, 2.824457, 17.978921], [1.469712, 1.435472, 4.00089], [1.412402, 1.412211, 11.981504], [1.459525, 1.449805, 19.966451], [4.286738, 1.39628, 3.997543], [4.236902, 1.412289, 11.981272], [4.303691, 1.396142, 19.96184], [1.469408, 4.21345, 4.00089], [1.412098, 4.236711, 11.981504], [1.459221, 4.199117, 19.966451], [4.286434, 4.252798, 3.997543], [4.236598, 4.236789, 11.981272], [4.303387, 4.252936, 19.96184], [5.662532, 4.3e-05, 6.008795], [5.648802, 4.3e-05, 13.978286], [2.838323, 2.824543, 5.994604], [2.824698, 2.824543, 13.978286], [2.842767, 2.824543, 22.013225], [0.115483, -0.0, -0.074085], [5.649, 0.0, 7.987592], [5.747034, -0.0, 15.978944], [2.8245, 2.8245, 7.987592], [2.921556, 2.8245, 15.968071], [5.547009, 0.0, 3.968117], [5.649, 0.0, 11.981388], [5.522601, 0.0, 19.962413], [2.725383, 2.8245, 4.023236], [2.8245, 2.8245, 11.981388], [2.698964, 2.8245, 19.940011], [2.821888, 5.648991, 2.007924], [2.824537, 5.648991, 9.98449], [2.813615, 5.648991, 17.998592], [5.650337, 2.824491, 2.007511], [5.648963, 2.824491, 9.98449], [5.640581, 2.824491, 17.966426], [2.809011, 9e-06, 6.004964], [2.824463, 9e-06, 13.978286], [-0.017257, 2.824509, 6.004912], [3.7e-05, 2.824509, 13.978286], [5.613116, 2.824509, 21.892901], [1.418493, 1.419773, 23.973812], [1.411202, 1.411136, 31.947918], [1.384899, 1.415231, 39.933399], [4.268596, 1.421856, 23.972754], [4.237903, 1.411167, 31.947911], [4.20758, 1.411004, 39.928291], [4.197746, 1.415881, 47.93467], [1.418464, 4.229196, 23.973811], [1.411173, 4.237833, 31.947917], [1.38487, 4.233738, 39.933398], [4.268567, 4.227175, 23.972753], [4.237874, 4.237864, 31.94791], [4.207551, 4.238027, 39.92829], [4.197717, 4.23315, 47.934669], [5.664849, 6e-06, 25.969156], [5.649034, 6e-06, 33.942843], [5.63792, 6e-06, 41.922057], [2.845574, 2.824506, 25.976338], [2.824557, 2.824506, 33.9458], [2.829598, 2.824506, 41.926942], [1.437655, 1.413269, 27.965079], [1.413417, 1.413333, 35.940725], [1.43832, 1.411714, 43.916465], [4.260615, 1.411981, 27.965729], [4.235717, 1.413364, 35.940733], [4.258367, 1.41716, 43.92611], [1.437627, 4.2357, 27.965078], [1.413389, 4.235636, 35.940724], [1.438292, 4.237255, 43.916464], [4.260586, 4.23705, 27.965728], [4.235688, 4.235667, 35.940732], [4.258338, 4.231871, 43.926109], [5.67039, 5.648994, 22.001051], [5.656957, 5.648994, 29.958678], [5.649071, 5.648994, 37.938614], [0.002017, 5.648994, 45.91852], [2.838365, 2.824494, 29.957253], [2.824549, 2.824494, 37.935657], [2.814835, 2.824494, 45.906251], [5.587129, -0.0, 23.971126], [5.649038, 0.0, 31.947914], [5.725319, 0.0, 39.945112], [2.759498, 2.8245, 23.960812], [2.824538, 2.8245, 31.947914], [2.903038, 2.8245, 39.912874], [2.909344, 2.8245, -0.068808], [5.559197, -0.0, 27.964307], [5.649053, 0.0, 35.940728], [5.572326, 0.0, 43.951152], [2.738182, 2.8245, 27.959236], [2.824553, 2.8245, 35.940728], [2.750874, 2.8245, 43.884812], [2.788804, 5.648998, 25.973707], [2.82454, 5.648998, 33.944319], [2.822956, 5.648998, 41.924471], [5.615376, 2.824498, 25.99022], [5.649051, 2.824498, 33.944323], [5.650589, 2.824498, 41.925517], [2.788969, 2e-06, 21.901831], [2.803018, 2e-06, 29.961468], [2.824566, 2e-06, 37.937138], [2.825454, 2e-06, 45.91896], [5.631203, 2.824502, 29.962549], [5.649055, 2.824502, 37.937133], [5.656732, 2.824502, 45.920487]]}}, "run_times": ["r²SCAN relaxation of a strained layer in the DFT code, 4 runs (20 atoms): 22 to 27 s each on 16 vCPUs (AMD EPYC, Intel Xeon).", "r²SCAN bands and permittivity of a strained layer in the DFT code, 2 runs (20 atoms): 32 to 106 s each on 16 vCPUs (AMD EPYC, Intel Xeon).", "r²SCAN, HSE06, dielectric-dependent hybrid and spin–orbit levels of a strained layer in the DFT code, 2 runs (20 atoms): 67 to 122 s each on 16 vCPUs (AMD EPYC).", "r²SCAN relaxation of the superlattice (120 atoms): 300 s on 16 vCPUs (AMD EPYC)."]}